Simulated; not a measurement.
{"film": "amorphous Ga₂O₃", "defect": "one N in place of an O", "series": "N atoms in place of O in amorphous Ga₂O₃, from site to site", "method": "Plane-wave PAW DFT in our DFT code, at the one k-point (¼, ¼, ¼) and at the film's own fixed lattice. r²SCAN found the structures, with the middle of a smooth cutoff at 330 eV in the searches and then at 540 eV. HSE06, DD-PBE0 and HISS are single points at those structures, at 510 eV. DD-PBE0 has 1/ε∞ = 0.307 of exact exchange, by the film's calculated ε∞, and HISS is a double range-separated hybrid. An even number of electrons was relaxed without spin, and then tested for a lower magnetic state in r²SCAN, but not in the hybrids. \"HSE06, relaxed\" is no single point, but has each structure converged again in HSE06. At each charge DFT relaxed starting structures about the site. Where a first round of those gave a form of the wanted sort, with an even number of electrons, a learned potential proposed more. The lowest form of that sort was taken, which needn't be the lowest in the cell. Where hops were searched, it then settled, step by step, into any lower minimum that it reaches with its charge kept, either over less than 0.2 eV or, if that minimum is no hop away, by a way no higher than its lowest hop. The film wasn't annealed about it. At −1 it's the ion N³⁻ at the chosen O's site, or within 2.5 Å of it. At 0 that N has one hole, and at +1 it's bonded to a neighbouring O, wherever the two then lie. A lone N with two holes, or one that is bonded to several O, wasn't searched. A single hole counts as trapped if two atoms have at least 0.45 of its spin in r²SCAN, by Hirshfeld's moments. r²SCAN tends to spread a hole, and to distort the film too little about it. It may find none where a hybrid would, and the hybrids' single points may bind one too weakly. That, or a missed form, would make the correlation energy U too low. A formation energy has the Fermi level at the same method's conduction edge, counts N from ½N₂ and O from ½O₂ at rest, and has Kumagai and Oba's correction for a charge's images. A level (q/q′) is the Fermi level at which those charges' lowest forms tie. Unless they say otherwise, levels are counted from the same method's conduction edge in the perfect cell, with its atoms at rest, so a positive one is in the band. The valence edge is that cell's highest filled level, and a level under it means that the holes would rather be in the band. Two charges' forms may lie at different places, and what is calculated from both then includes the energy of that move. The edges are from a 2×2×2 mesh through Γ. Electrons that spread over more than a quarter of the atoms are the band's, and give no value. Atoms' charges and spins, lengths and harmonic wavenumbers are r²SCAN's, the last with all but the defect's own atoms held. A free energy adds the ideal gases, those atoms' modes and an O₂'s spin states, less the chosen O's three modes for each O of the film that those atoms include or replace, and no other change in the film's vibrations or edges. To see whether the glass itself had relaxed, each of r²SCAN's forms was undone and relaxed, which can miss a gain. A form one hop away wasn't, and may include one. It's the end of a hop that was recorded, and others may end lower. In, Ga and Zn count as bonded to O, F or N within 2.65, 2.35 and 2.5 Å, and to Cl within 0.35 more. Two anions are bonded within 2.1 Å, or 2.3 with Cl. A metal's count of O leaves out an added O₂. Its bond to O is broken or made if it passes that length by 0.15 Å on both sides. Coordinates are in Å from the middle of the defect's anions, or from the O that has most of a lone hole, as are a form's distances to the chosen site and to other forms. The film's change leaves out any atom that is added or taken out, with its bonds.", "film's_making": "The film is modelled by 8 cubic, periodic and stoichiometric cells of 180 atoms, with no surface and no hydrogen of their own. A learned potential cooled each from a melt, at 10 K/ps from 1,900 to 700 K, at no pressure. r²SCAN relaxed the cells to zero pressure, though a cube keeps a shear stress of about 1 GPa, and aged them: it put a vacancy (neutral, and +2) or a proton at each O, or a hydride beside each metal atom, relaxed, undid that and relaxed again, and kept any form that was over 0.04 eV lower with no O–O or metal–metal bond. A wider search can still find lower ones. A sputtered or ALD film isn't made so, and its structure may differ.", "known_errors": "At 30 sites of ten such defects in three compositions, r²SCAN's search was repeated with up to twice the starts and other random shakes. Of their 55 forms, 51 kept their energy within 0.05 eV. The other four differed by 0.3 to 0.5 eV (20 to 35% of r²SCAN's mean gap), two each way, so a search can miss a lower form. In cells four times as large, relaxed again in r²SCAN at the lower cutoff and with no new search, 55 formation energies moved by 0.13 eV, and 39 levels by 0.12 (root mean squares; both about 9% of that gap). Those of charged added O, of two holes and of two trapped electrons moved by up to 0.5. At the same structures, 16 r²SCAN levels differed in VASP by 0.04 eV, and 47 formation energies by 0.08 (root mean squares; 3 and 6% of that gap). From each method's conduction edge, 27 two-electron levels of added O, and of N, F or Cl in an O's place, lay on average 0.60 eV higher in r²SCAN than in the RPA with G₀W₀'s edge, and 0.42 higher in HSE06 (20 and 14% of G₀W₀'s gap). DD-PBE0's and HISS's differed from the RPA's by 2 and 4% of it (root mean squares).", "lab_check": "No energy or level of this defect in an amorphous film was compared with a measurement, so those and their trends with composition are unchecked. In crystals, the enthalpies of making Zn₃N₂, GaN and InN from their metals' oxides and N₂, with O₂ given off, were compared with measured ones, at 298 K and with r²SCAN's harmonic modes. HSE06's were 8% too low (0.39 eV for each N; a root mean square), which misses our bar of 0.2 eV, DD-PBE0's 8%, r²SCAN's 6% and HISS's 3%. HSE06's changes between metals were off by 22% of the measured changes, within our bar of 50%. In crystalline ZnO, the (0/−1) level's depth under the conduction edge was compared with a measured optical threshold. HSE06's was 45% too shallow (0.95 eV), which misses our bar of 0.3 eV, r²SCAN's 72%, DD-PBE0's 30% and HISS's 27%, though a threshold can overstate a level's depth. There HSE06 puts most of the neutral form's hole on N, as is observed. The level's change between oxides is unchecked. HSE06's gap of amorphous InGaZnO₄ is 21% under measured ones, and DD-PBE0's and HISS's are 8 to 9% over.", "cell": {"atoms": "Ga72 O108", "side_Å": 12.74, "film's_density_g/cm³": 5.26}, "site": "cell 3, site 144 (Ga3), an O that was chosen at random, apart from its cell's others", "that_O_in_the_perfect_film": {"its_metals_(and_how_many_O_each_has)": "Ga at 1.86 Å (5 O), Ga at 1.89 Å (5 O), Ga at 1.96 Å (5 O)", "Bader_charge_e": -1.32, "electron's_potential_energy_over_the_mean_at_O_eV": -0.2, "atoms_within_3.5_Å_of_it_xyz": "O 0.00 0.00 0.00; Ga -0.80 0.76 1.50; Ga 0.64 0.07 -1.78; Ga 1.32 -1.17 0.86; O 2.09 -1.29 -0.91; O 0.15 -0.78 2.55; O -0.92 0.89 -2.61; O 2.44 0.05 1.75; O -0.92 2.74 0.96; O 2.23 1.07 -1.90; O -2.60 0.47 1.91; O 0.79 -2.96 1.13; O -3.18 -0.46 -0.75; O -1.50 -2.86 -0.71; O 0.14 1.64 2.90; Ga -2.63 0.72 -1.94; O 2.14 2.46 0.81; O 0.73 -1.34 -3.06"}, "cell's_gap_eV": {"r²SCAN": 2.41, "HSE06": 3.58, "DD-PBE0": 4.88, "HISS": 4.64, "HSE06, relaxed": 3.61}, "calculated_static_permittivity_in_the_correction": 11.1, "charges": [{"charge": "+1", "starting_structures": "33", "it_is": "N bonded to an O", "bonds": ["O–N at 1.511 Å"], "its_anions": [{"atom": "O", "its_metals_(and_how_many_O_each_has)": "Ga at 1.85 Å (4 O)", "Bader_charge_e": -0.81}, {"atom": "N", "its_metals_(and_how_many_O_each_has)": "Ga at 1.93 Å (4 O), Ga at 1.98 Å (4 O), Ga at 2.05 Å (4 O)", "Bader_charge_e": -0.98}], "from_the_chosen_site_Å": 0.96, "film's_change": {"furthest_move": "O by 1.67 Å", "move_over_0.5_Å": "2 O and 1 Ga", "bonds_broken": "2 Ga–O", "bonds_made": "1 Ga–O"}, "atoms_within_3.5_Å_xyz": "O -0.67 -0.30 -0.19; N 0.67 0.30 0.19; Ga 0.05 1.12 1.82; Ga -1.48 0.86 -1.38; Ga 1.58 0.42 -1.57; Ga 2.12 -0.79 1.13; O 0.06 1.26 -2.35; O -1.73 0.77 2.25; O -0.82 -2.95 -0.36; O 1.02 -0.51 2.88; O -1.99 2.41 -0.39; O 3.03 -0.93 -0.59; O 1.61 -1.12 -2.73; O -0.03 3.10 1.33; O 1.84 -2.61 1.37", "its_own_atoms'_wavenumbers_cm⁻¹": [806, 692, 565, 477, 274, 234], "highest_filled_Kohn–Sham_level,_where_it's_over_the_valence_edge_and_lies_at_the_defect,_from_the_conduction_edge_eV": {"HSE06": -3.39, "DD-PBE0": -4.66, "HISS": -4.39, "HSE06, relaxed": -3.31}, "formation_energy_eV": {"r²SCAN": 6.41, "HSE06": 6.5, "DD-PBE0": 7.04, "HISS": 7.0, "HSE06, relaxed": 6.5}, "of_which_the_images'_correction_in_r²SCAN_eV": 0.13, "to_add_for_a_free_energy_eV": {"against": "1 bar of N₂ and 0.2 bar of O₂", "100 °C": -0.06}}, {"charge": "0", "starting_structures": "6, of which 1 shared their charge with a band, or had no bond to hold it", "its_anions": [{"atom": "N", "its_metals_(and_how_many_O_each_has)": "Ga at 1.92 Å (4 O), Ga at 1.93 Å (3 O), Ga at 1.99 Å (4 O)", "Bader_charge_e": -1.16, "spin": 0.8}], "atoms_with_at_least_0.1_of_the_hole's_spin": [{"atom": "N", "its_metals_(and_how_many_O_each_has)": "Ga at 1.92 Å (4 O), Ga at 1.93 Å (3 O), Ga at 1.99 Å (4 O)", "Bader_charge_e": -1.16, "spin": 0.8, "is_the_defect's_own_atom": true}], "from_the_chosen_site_Å": 0.04, "film's_change": {"furthest_move": "O by 0.24 Å"}, "atoms_within_3.5_Å_xyz": "N 0.00 0.00 0.00; Ga -0.85 0.76 1.54; Ga 0.56 0.14 -1.85; Ga 1.32 -1.21 0.87; O 2.25 -1.33 -0.82; O 0.08 -0.81 2.62; O -1.00 0.89 -2.66; O 2.39 0.04 1.81; O 2.19 1.05 -1.89; O -0.97 2.76 1.01; O -3.11 -0.45 -0.69; O 2.02 2.40 0.81; O 0.76 -2.97 1.16; O -2.64 0.47 1.96; O -1.54 -2.88 -0.71; O 0.11 1.62 2.94; O 0.72 -1.37 -2.99; Ga -2.69 0.74 -1.92", "formation_energy_eV": {"r²SCAN": 4.46, "HSE06": 4.53, "DD-PBE0": 4.53, "HISS": 4.56, "HSE06, relaxed": 4.53}}, {"charge": "−1", "starting_structures": "23", "it_is": "a nitride ion", "its_anions": [{"atom": "N", "its_metals_(and_how_many_O_each_has)": "Ga at 1.84 Å (4 O), Ga at 1.84 Å (3 O), Ga at 1.89 Å (4 O)", "Bader_charge_e": -1.64}], "from_the_chosen_site_Å": 0.09, "film's_change": {"furthest_move": "O by 0.39 Å", "bonds_broken": "1 Ga–O"}, "atoms_within_3.5_Å_xyz": "N 0.00 0.00 0.00; Ga -0.74 0.85 1.46; Ga 0.61 0.21 -1.73; Ga 1.34 -1.02 0.85; O 0.19 -0.76 2.69; O 2.42 -1.29 -0.75; O -0.92 0.96 -2.62; O 2.53 0.08 1.86; O 2.29 1.09 -1.87; O -0.88 2.88 1.04; O 0.95 -2.85 1.16; O -2.54 0.55 1.95; Ga -2.58 0.74 -1.85; O 0.83 -1.31 -2.94; O -1.47 -2.90 -0.70; O 0.23 1.67 2.92; O 2.19 2.51 0.87", "its_own_atoms'_wavenumbers_cm⁻¹": [849, 618, 289], "highest_filled_Kohn–Sham_level,_where_it's_over_the_valence_edge_and_lies_at_the_defect,_from_the_conduction_edge_eV": {"r²SCAN": -1.36, "HSE06": -2.32, "DD-PBE0": -3.56, "HISS": -3.23, "HSE06, relaxed": -2.37}, "formation_energy_eV": {"r²SCAN": 3.23, "HSE06": 2.93, "DD-PBE0": 2.38, "HISS": 2.51, "HSE06, relaxed": 2.91}, "of_which_the_images'_correction_in_r²SCAN_eV": 0.13, "to_add_for_a_free_energy_eV": {"against": "1 bar of N₂ and 0.2 bar of O₂", "100 °C": -0.05}}], "between_the_charges'_forms_in_r²SCAN_Å": {"+1 and 0": 1.0, "+1 and −1": 0.9, "0 and −1": 0.1}, "levels_from_the_conduction_edge_eV": {"(+1/−1)": {"r²SCAN": -1.59, "HSE06": -1.78, "DD-PBE0": -2.33, "HISS": -2.24, "HSE06, relaxed": -1.8}, "(+1/0)": {"r²SCAN": -1.95, "HSE06": -1.97, "DD-PBE0": -2.51, "HISS": -2.44, "HSE06, relaxed": -1.97}, "(0/−1)": {"r²SCAN": -1.22, "HSE06": -1.6, "DD-PBE0": -2.14, "HISS": -2.05, "HSE06, relaxed": -1.62}}, "those_levels_over_the_valence_edge_eV": {"(+1/−1)": {"r²SCAN": 0.82, "HSE06": 1.79, "DD-PBE0": 2.55, "HISS": 2.4, "HSE06, relaxed": 1.81}, "(+1/0)": {"r²SCAN": 0.46, "HSE06": 1.61, "DD-PBE0": 2.37, "HISS": 2.21, "HSE06, relaxed": 1.64}, "(0/−1)": {"r²SCAN": 1.19, "HSE06": 1.98, "DD-PBE0": 2.74, "HISS": 2.59, "HSE06, relaxed": 1.99}}, "correlation_energy_U,_the_second_electron's_level_less_the_first's_eV": {"r²SCAN": 0.73, "HSE06": 0.37, "DD-PBE0": 0.37, "HISS": 0.39, "HSE06, relaxed": 0.35}, "stablest_of_these_charges_at_the_conduction_edge,_before_any_hop": {"r²SCAN": "−1", "HSE06": "−1", "DD-PBE0": "−1", "HISS": "−1", "HSE06, relaxed": "−1"}, "those_methods_agree_on_it": true, "formation_energy_of_this_site's_bare_vacancy,_before_any_settling_elsewhere,_by_charge_eV": {"+2": {"r²SCAN": 5.11, "HSE06": 5.44, "DD-PBE0": 6.59, "HISS": 6.53}, "0": {"r²SCAN": 4.42, "HSE06": 4.23, "DD-PBE0": 4.29, "HISS": 4.42, "HSE06, relaxed": 4.23}}, "energy_of_filling_it_from_½N₂,_with_electrons_at_the_conduction_edge_eV": {"from charge 0 to −1": {"r²SCAN": -1.18, "HSE06": -1.3, "DD-PBE0": -1.91, "HISS": -1.91, "HSE06, relaxed": -1.32}, "from charge +2 to −1": {"r²SCAN": -1.88, "HSE06": -2.51, "DD-PBE0": -4.2, "HISS": -4.03}}, "note_on_the_runs": "A run of rough relaxations has up to four, with the time of all and the steps of the longest.", "run_times": ["rough r²SCAN relaxations of a search, in our DFT code, 31 runs (180 atoms): 94 to 2,463 s each on 4 vCPUs (AMD EPYC, Intel Xeon).", "relaxations with a learned potential, and not DFT, 2 runs (180 atoms): 7 to 8 s each on one shared H100.", "r²SCAN relaxation and single point, in our DFT code, 4 runs (180 atoms): 239 to 988 s each on 8 vCPUs (AMD EPYC, Intel Xeon).", "single points in HSE06, DD-PBE0, HISS, with the search for lower states, in our DFT code, 3 runs (180 atoms): 41 to 91 s each on one H100.", "HSE06 relaxation and single point, in our DFT code, 3 runs (180 atoms): 27 to 54 s each on one H100.", "r²SCAN force constants by finite differences, in our DFT code, 3 runs (180 atoms): 324 to 565 s each on 8 vCPUs (AMD EPYC, Intel Xeon).", "the molecule N₂ in each method, with its modes, in our DFT code (2 atoms): 323 s on 8 vCPUs (Intel Xeon).", "the molecule O₂ in each method, in our DFT code (2 atoms): 46 s on one H200.", "rough r²SCAN relaxations of a search, in our DFT code (180 atoms): 42 s on 8 vCPUs (AMD EPYC).", "single points in HSE06, DD-PBE0, HISS, with the search for lower states, in our DFT code (180 atoms): 44 s on one H200.", "HSE06 relaxation and single point, in our DFT code (180 atoms): 22 s on one H200.", "single points in r²SCAN, HSE06, DD-PBE0, HISS, with the search for lower states, in our DFT code (180 atoms): 117 s on one H200.", "single points in HSE06, with the search for lower states, in our DFT code (180 atoms): 40 s on one H200."]}